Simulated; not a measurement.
{"formula": "Ba3(BO3)P", "space_group": "P6_3/mmc", "property": "surface energy and band edges", "of": {"face": "(0 0 0 1)", "terminations": ["half a plane of Ba, with P at 1.35 Å beneath it as cut", "half a plane of Ba, with BaBO3 at 2.06 Å beneath it as cut"]}, "method": {"name": "r²SCAN on a slab", "program": "dft"}, "notes": ["The cut leaves half of one plane on each side, and a face that ends in a whole plane can have very different values.", "The cut breaks 9.5 Ba–P (3.40 to 3.46 Å) and 5.7 Ba–O (2.73 Å) bonds per nm², for the two new faces together.", "The slab's two sides differ, so its energy and stress are their means, and any pair of numbers is in the order of the terminations.", "The slab is bare and stoichiometric. A learned potential (PET-OMat) chose its cut.", "The remaining notes are on the crystal's structure and ground state.", "The gap in r²SCAN is typically 20 to 30% too narrow, by our tests."], "caution": "Some of these results are doubtful; see the notes after them.", "structure": {"cell": {"a": 5.515, "c": 13.615}, "sites": [["Ba", "2b", 0, 0, 0.25], ["Ba", "4f", "1/3", "2/3", 0.5989], ["B", "2c", "1/3", "2/3", 0.25], ["P", "2a", 0, 0, 0], ["O", "6h", 0.4785, 0.957, 0.25]], "relaxed_in": "r²SCAN", "starting_structure": "a measured one from the Crystallography Open Database", "slab": {"atoms": 64, "thickness_A": 27.2, "surface_cell": {"a": 5.51, "b": 9.55, "gamma": 90.0}}}, "values": {"mean_surface_energy_J_per_m2": null, "ionisation_energy_eV": null, "electron_affinity_eV": null}, "ground_state": {"method": "r²SCAN", "program": "dft", "energy_above_hull_meV_per_atom": 0, "magnetic_order": "none"}, "notes_on_the_results": {"notes": ["As cut, the slab has an electric field inside, from a polar cut or from charge that passes between its sides, and it wasn't relaxed. Another termination of this face needn't have one. Such a field tilts a slab's levels, and makes its energy depend on its thickness. So its figures are unreliable, and none is given as a value."], "on_the_method": {"known_error": "None applies, since it gives no value."}}, "run_times": {"this_property": ["The learned potential PET-OMat, first guess at the structure, which DFT may not use (16 atoms): 9 s on 4 vCPUs (AMD EPYC).", "The learned potential PET-OMat, screening and relaxations of candidate slabs, 4 runs (at most 128 atoms): from 67 s (1 face) to 11 min (13 faces) on 16 vCPUs, summing to 18 min.", "r²SCAN relaxation in a fixed cell, 6 runs (cell with vacuum): from 22 s (32 atoms, 6 k-points, 7 steps) to 1.7 min (80 atoms, 6 k-points, 7 steps) on 16 vCPUs (AMD EPYC), summing to 6.9 min.", "r²SCAN single point, 14 runs: from 11 s (16 atoms, 500 k-points) to 2.5 min (64 atoms, 60 k-points, cell with vacuum) on 16 vCPUs (AMD EPYC), summing to 12 min.", "r²SCAN single point, 7 runs: from 8 s (16 atoms, 32 k-points) to 40 s (32 atoms, 16 k-points, cell with vacuum) on 4 vCPUs (AMD EPYC), summing to 2.9 min.", "r²SCAN single point with band energies, 3 runs (cell with vacuum): from 61 s (64 atoms, 18 k-points, bands at 18 k-points) to 5.0 min (80 atoms, 18 k-points, bands at 22 k-points) on 16 vCPUs (AMD EPYC), summing to 9.3 min.", "r²SCAN single point with band energies (16 atoms, 32 k-points, bands at 1 k-point): 8 s on 4 vCPUs (AMD EPYC).", "HSE06 single point with band energies (16 atoms, 32 k-points, bands at 1 k-point): 22 s on 16 vCPUs (AMD EPYC).", "HSE06 single point (80 atoms, 2 k-points, cell with vacuum): 48 min on 32 vCPUs (AMD EPYC).", "HSE06 single point, 2 runs (6 k-points, cell with vacuum): 6.8 min (32 atoms) and 30 min (48 atoms) on 16 vCPUs (AMD EPYC).", "Together these used 48 vCPU-hours.", "These runs were for 5 cuts of its faces together."]}}